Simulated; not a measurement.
{"material": "amorphous SiO₂/largely crystalline HfO₂ with an oxide layer of 75% Sn and 25% C", "family": "dipole layers between amorphous silica and largely crystalline hafnia", "design": {"dopant": "C", "codopant": "Sn", "share": 75}, "added_cations_1e14_per_cm2": {"C": 1.81, "Sn": 5.44}, "method": "Learned potentials made this structure. NEP89 quenched the two films, and PET-MAD relaxed them, and then, with every mass set to 25 u, melted the middle of the stack at 5000 K, held it at 3200 K for 4.5 ps, cooled it to 1400 K in 9 ps and then to 100 K, and relaxed it. r²SCAN at 500 eV (PAW, Γ point, dipole correction) then relaxed it for up to 12 steps, towards 0.12 eV/Å. Atoms tagged 0 stayed where the potentials put them, and those tagged 2 moved as one body. The undoped stacks' and crystalline oxides' values were calculated beforehand in the DFT code, with the same PAW files. A threshold shift is the vacuum step of a blank, which is the same stack with a layer of HfO₂, less this stack's. In trials with C alone, no chain of bonds joined the silica to the hafnia in 12 of 16 cells. The shift of such a cell is that of two separate faces with the oxide between them, and not of a bonded gate stack. About half of the carbon was free CO₂.", "check_against_measurements": "This method missed its check: for six elements, differences between mean shifts were 0.32 V off, where 0.25 was allowed and predicting no change gives 0.44. That supports a large change's direction, and not its size. The other quantities are unchecked. No measured shift was compared for C. No measured shift was compared for Sn.", "limits": "There is no silicon channel, gate metal or fixed charge, and the layer was put at the interface by hand. The potentials have no explicit long-range electrostatics. PET-MAD's energies favour large dipoles more than r²SCAN's do, so it probably exaggerates differences between layers. The slab's free faces can set its gap. The melt's height is fixed by an assumed volume for each oxide, which the added thickness mostly repeats.", "note": "This is one small glass. Its step scatters from glass to glass by 0.6 to 1.2 V, depending on the layer, so only the mean of many is a prediction. A state's shares are as the DFT code divides it among the atoms, and another division would give other shares.", "zero_of_the_shifts": "The blank only adds HfO₂ to HfO₂, which should shift nothing, yet its vacuum step lies 0.26 ± 0.05 V from that of the stack with no layer, for an unknown cause. So the zero of these shifts is unsure by about that much, and those from the blank were mostly more negative than the measured ones. This layer's mean shift is negative from the blank and positive from the stack with no layer, so the calculation doesn't show which way it moves a threshold.", "threshold_shift_of_all_cells_V": {"mean": -0.036, "standard_error": 0.083, "cells": 109, "mean_from_the_stack_with_no_layer": 0.243}, "r2SCAN": {"vacuum_step_hafnia_less_silica_eV": -1.437, "slab_gap_eV": 3.239, "highest_filled_state_shares": {"Si": 0.0, "O": 0.95, "Hf": 0.04, "Sn": 0.0, "C": 0.0}, "lowest_empty_state_shares": {"Si": 0.02, "O": 0.57, "Hf": 0.05, "Sn": 0.35, "C": 0.01}, "threshold_shift_V": -0.429, "largest_force_left_eV_per_angstrom": 0.099, "dopants": {"C": {"effective_coordination_number": 2.0, "oxygen_bond_angstrom": 1.161, "share_of_its_oxygens_on_Si": 0.0, "share_of_its_oxygens_on_Hf": 0.0}, "Sn": {"effective_coordination_number": 4.53, "oxygen_bond_angstrom": 2.004, "share_of_its_oxygens_on_Si": 0.4, "share_of_its_oxygens_on_Hf": 0.5}}, "Si_O_Si_bridges": 44, "oxygens_on_one_Si": 8, "O_O_bonds": 0}, "structure_from_the_learned_potentials": {"cell_angstrom": [10.5, 10.5, 30.0], "elements": "Si O O O O Si O Si O O O O O O O O Si O O O O Si Si O Si Si Si Si O O O O O O O O O Si O O O Si Si O O O Si O Si Si Si Si O O Si O O O O O O O Si Si O O Si Si O Si O O O O O O O Hf O O O O O O Hf Hf Hf Hf Hf Hf Hf O O Hf Hf Hf Hf Hf Hf Hf Hf Hf Hf O O O O O Hf O O O Hf O O Hf O O O O O O O O O O O O O Hf O O Hf O O O O O Hf O O O O O O Sn C O Sn C O Sn O Sn O O O Sn Sn O O O O O O O O O", "tags": "000001100110010111111111100010001000000110111110011101001001010011111110221112121112121112222121111112212212211121221112221222122211222211122112111111111111111111111111", "positions_angstrom": [[9.438, 1.567, 7.542], [3.667, 6.087, 7.702], [10.252, 8.343, 5.922], [7.912, 2.169, 7.695], [0.241, 3.894, 8.823], [1.244, 9.076, 11.181], [3.58, 2.451, 14.043], [0.986, 3.529, 7.45], [6.335, 0.138, 7.457], [6.762, 5.565, 11.532], [4.55, 10.286, 10.768], [3.45, 8.221, 9.225], [4.907, 9.695, 5.565], [1.29, 2.756, 10.919], [9.073, 8.654, 8.421], [9.629, 3.106, 14.76], [9.037, 4.588, 14.833], [6.812, 0.625, 11.714], [0.883, 5.318, 10.928], [4.536, 9.916, 13.379], [2.694, 8.633, 11.837], [6.378, 7.013, 10.901], [7.45, 1.439, 12.955], [0.354, 9.688, 12.374], [10.144, 4.957, 9.91], [6.342, 1.71, 7.812], [2.511, 9.424, 8.635], [1.383, 8.343, 6.125], [1.098, 4.143, 13.303], [2.467, 2.821, 7.572], [5.47, 8.047, 7.505], [5.261, 2.635, 6.996], [7.578, 2.98, 12.461], [9.355, 0.16, 6.762], [1.267, 4.969, 6.776], [10.402, 2.577, 6.686], [9.43, 6.233, 9.162], [3.481, 10.419, 5.977], [10.253, 1.352, 8.936], [1.72, 10.027, 9.913], [5.523, 6.575, 9.586], [2.72, 5.62, 6.455], [4.293, 3.309, 12.8], [9.306, 3.702, 10.57], [5.901, 1.714, 9.391], [5.372, 7.965, 11.776], [1.63, 4.113, 11.783], [7.583, 8.795, 6.176], [6.082, 9.27, 6.641], [5.517, 1.093, 10.832], [4.257, 9.172, 11.96], [9.226, 7.749, 9.739], [2.229, 6.995, 5.691], [9.775, 1.326, 11.451], [9.071, 9.065, 6.832], [2.196, 9.582, 5.406], [7.696, 4.338, 15.816], [1.453, 8.596, 7.731], [3.56, 4.339, 5.789], [7.806, 7.772, 10.562], [3.37, 10.364, 7.617], [0.115, 8.061, 10.534], [4.518, 7.212, 8.514], [3.714, 2.834, 6.475], [8.72, 0.6, 13.538], [8.248, 5.174, 13.543], [10.204, 0.591, 12.829], [7.031, 4.495, 12.705], [3.244, 4.255, 11.987], [10.298, 2.342, 10.319], [4.819, 2.258, 11.703], [3.457, 1.497, 5.546], [0.197, 9.851, 22.567], [3.702, 2.077, 22.775], [0.248, 3.026, 18.986], [5.277, 1.304, 16.598], [7.125, 8.901, 18.966], [7.2, 0.605, 24.156], [5.499, 3.725, 20.708], [7.196, 9.851, 22.569], [3.453, 3.329, 18.907], [6.781, 6.287, 19.578], [1.907, 3.417, 20.994], [5.448, 7.012, 24.587], [7.41, 4.624, 20.546], [3.7, 0.603, 24.154], [8.887, 2.191, 18.828], [7.066, 10.282, 20.445], [2.059, 7.267, 19.314], [1.948, 8.442, 23.052], [8.949, 3.195, 23.071], [8.947, 4.569, 24.541], [1.95, 1.755, 24.591], [8.643, 7.502, 19.481], [5.449, 8.442, 23.051], [0.24, 9.939, 20.345], [1.892, 1.949, 18.464], [5.093, 2.077, 18.751], [5.335, 7.693, 18.939], [3.526, 4.577, 20.491], [3.569, 10.135, 20.397], [7.198, 5.861, 24.166], [3.698, 5.862, 24.165], [5.424, 8.73, 20.882], [8.948, 7.01, 24.587], [5.447, 9.816, 24.518], [8.591, 6.673, 17.572], [1.946, 4.569, 24.54], [5.45, 3.194, 23.072], [3.597, 8.734, 18.892], [5.869, 3.596, 17.435], [0.816, 0.172, 18.15], [0.198, 5.861, 24.164], [3.945, 6.244, 19.427], [3.697, 4.602, 22.586], [0.199, 0.605, 24.155], [9.111, 0.602, 20.102], [8.572, 1.731, 16.952], [1.91, 7.594, 17.21], [0.198, 4.603, 22.585], [5.448, 4.57, 24.54], [7.199, 4.603, 22.585], [1.955, 8.651, 20.891], [0.199, 2.08, 22.776], [8.951, 9.814, 24.52], [1.947, 7.011, 24.585], [5.215, 0.804, 20.558], [3.699, 7.325, 22.77], [0.198, 7.324, 22.768], [8.949, 8.44, 23.052], [9.11, 5.916, 20.628], [6.996, 1.462, 19.138], [1.95, 3.194, 23.071], [8.95, 1.754, 24.593], [7.198, 7.324, 22.769], [7.201, 2.079, 22.777], [8.958, 3.329, 20.94], [3.598, 0.788, 18.586], [0.266, 4.612, 20.363], [5.452, 1.754, 24.594], [1.95, 9.816, 24.52], [1.853, 5.872, 20.763], [8.846, 8.804, 21.002], [3.694, 9.85, 22.567], [5.532, 4.23, 13.369], [6.938, 2.37, 16.116], [6.948, 8.61, 14.939], [1.813, 0.717, 20.431], [6.978, 5.346, 17.434], [3.202, 6.108, 15.121], [0.858, 1.146, 13.796], [1.115, 2.818, 14.754], [0.035, 8.261, 19.12], [1.403, 9.498, 16.639], [5.707, 6.808, 17.175], [0.655, 5.77, 18.573], [2.861, 5.14, 15.669], [4.366, 0.708, 14.862], [0.004, 6.79, 16.888], [7.419, 7.798, 14.268], [8.055, 4.086, 18.687], [6.424, 1.548, 14.286], [10.165, 5.558, 15.418], [2.86, 10.282, 15.684], [10.296, 8.588, 15.984], [3.526, 7.064, 14.56], [1.75, 2.45, 16.545], [6.473, 9.428, 15.618]]}, "structure_after_r2SCAN": {"cell_angstrom": [10.5, 10.5, 30.0], "elements": "Si O O O O Si O Si O O O O O O O O Si O O O O Si Si O Si Si Si Si O O O O O O O O O Si O O O Si Si O O O Si O Si Si Si Si O O Si O O O O O O O Si Si O O Si Si O Si O O O O O O O Hf O O O O O O Hf Hf Hf Hf Hf Hf Hf O O Hf Hf Hf Hf Hf Hf Hf Hf Hf Hf O O O O O Hf O O O Hf O O Hf O O O O O O O O O O O O O Hf O O Hf O O O O O Hf O O O O O O Sn C O Sn C O Sn O Sn O O O Sn Sn O O O O O O O O O", "tags": "000001100110010111111111100010001000000110111110011101001001010011111110221112121112121112222121111112212212211121221112221222122211222211122112111111111111111111111111", "positions_angstrom": [[9.438, 1.567, 7.542], [3.667, 6.087, 7.702], [10.252, 8.343, 5.922], [7.912, 2.169, 7.695], [0.241, 3.894, 8.823], [1.182, 9.094, 11.165], [3.418, 2.412, 13.965], [0.986, 3.529, 7.45], [6.335, 0.138, 7.457], [6.605, 5.526, 11.482], [4.446, 10.294, 10.723], [3.45, 8.221, 9.225], [4.907, 9.695, 5.565], [1.17, 2.739, 10.991], [9.073, 8.654, 8.421], [9.282, 3.22, 14.802], [8.701, 4.706, 14.842], [6.665, 0.632, 11.708], [0.762, 5.308, 10.963], [4.386, 9.902, 13.331], [2.619, 8.599, 11.794], [6.322, 7.005, 10.887], [7.288, 1.43, 12.963], [0.33, 9.741, 12.373], [10.085, 4.93, 9.89], [6.342, 1.71, 7.812], [2.511, 9.424, 8.635], [1.383, 8.343, 6.125], [0.896, 4.176, 13.334], [2.467, 2.821, 7.572], [5.47, 8.047, 7.505], [5.261, 2.635, 6.996], [7.459, 2.972, 12.464], [9.355, 0.16, 6.762], [1.267, 4.969, 6.776], [10.402, 2.577, 6.686], [9.43, 6.233, 9.162], [3.481, 10.419, 5.977], [10.253, 1.352, 8.936], [1.683, 10.028, 9.894], [5.514, 6.558, 9.559], [2.72, 5.62, 6.455], [4.139, 3.279, 12.762], [9.214, 3.673, 10.505], [5.864, 1.716, 9.376], [5.317, 7.982, 11.735], [1.482, 4.113, 11.834], [7.583, 8.795, 6.176], [6.082, 9.27, 6.641], [5.403, 1.107, 10.796], [4.168, 9.162, 11.902], [9.189, 7.739, 9.735], [2.229, 6.995, 5.691], [9.638, 1.296, 11.431], [9.071, 9.065, 6.832], [2.196, 9.582, 5.406], [7.288, 4.487, 15.717], [1.453, 8.596, 7.731], [3.56, 4.339, 5.789], [7.768, 7.732, 10.562], [3.37, 10.364, 7.617], [0.044, 8.082, 10.558], [4.518, 7.212, 8.514], [3.714, 2.834, 6.475], [8.553, 0.564, 13.508], [8.035, 5.248, 13.479], [10.043, 0.576, 12.822], [6.867, 4.474, 12.663], [3.087, 4.275, 12.027], [10.212, 2.313, 10.329], [4.667, 2.292, 11.608], [3.457, 1.497, 5.546], [-0.444, 10.076, 22.402], [3.061, 2.302, 22.61], [-0.381, 3.286, 18.81], [4.833, 1.405, 16.506], [6.484, 9.139, 18.797], [6.559, 0.83, 23.991], [4.878, 3.966, 20.569], [6.555, 10.076, 22.404], [2.909, 3.554, 18.751], [6.153, 6.542, 19.45], [1.288, 3.601, 20.767], [4.807, 7.237, 24.422], [6.773, 4.874, 20.392], [3.059, 0.828, 23.99], [8.288, 2.422, 18.731], [6.463, 10.51, 20.291], [1.463, 7.468, 19.182], [1.307, 8.667, 22.887], [8.308, 3.42, 22.906], [8.306, 4.794, 24.376], [1.309, 1.98, 24.426], [7.994, 7.724, 19.32], [4.808, 8.667, 22.886], [-0.369, 10.137, 20.166], [1.319, 2.189, 18.555], [4.513, 2.278, 18.559], [4.721, 7.912, 18.756], [2.92, 4.799, 20.332], [2.994, 10.331, 20.251], [6.557, 6.086, 24.001], [3.057, 6.087, 24.0], [4.781, 8.932, 20.716], [8.307, 7.236, 24.422], [4.806, 10.041, 24.354], [7.98, 6.914, 17.391], [1.305, 4.794, 24.375], [4.809, 3.419, 22.907], [2.992, 8.95, 18.726], [5.296, 3.782, 17.182], [0.292, 0.355, 18.083], [-0.443, 6.086, 24.0], [3.336, 6.47, 19.292], [3.056, 4.827, 22.421], [-0.442, 0.83, 23.99], [8.518, 0.824, 19.976], [8.028, 1.884, 16.88], [1.339, 7.807, 17.1], [-0.444, 4.828, 22.42], [4.807, 4.795, 24.375], [6.558, 4.828, 22.42], [1.325, 8.86, 20.724], [-0.442, 2.305, 22.611], [8.31, 10.039, 24.355], [1.306, 7.236, 24.42], [4.618, 1.012, 20.422], [3.058, 7.55, 22.605], [-0.443, 7.55, 22.603], [8.308, 8.666, 22.887], [8.475, 6.153, 20.475], [6.4, 1.723, 19.051], [1.31, 3.419, 22.906], [8.309, 1.979, 24.428], [6.557, 7.55, 22.604], [6.56, 2.304, 22.612], [8.323, 3.567, 20.776], [3.016, 0.998, 18.476], [-0.368, 4.862, 20.198], [4.81, 1.979, 24.429], [1.309, 10.041, 24.355], [1.241, 6.077, 20.633], [8.205, 9.025, 20.828], [3.053, 10.075, 22.402], [5.385, 4.185, 13.35], [6.446, 2.537, 15.984], [6.257, 8.554, 15.148], [1.213, 0.925, 20.341], [6.416, 5.524, 17.231], [2.956, 6.165, 15.083], [0.593, 1.191, 13.872], [0.73, 2.898, 14.789], [-0.61, 8.47, 18.94], [0.929, 9.744, 16.536], [5.11, 6.951, 17.025], [0.031, 6.006, 18.455], [2.63, 5.196, 15.642], [4.022, 0.662, 14.796], [-0.579, 7.096, 16.785], [6.748, 7.674, 14.584], [7.426, 4.327, 18.541], [6.215, 1.534, 14.24], [9.8, 5.696, 15.437], [2.524, 10.197, 15.573], [9.794, 8.88, 15.851], [3.276, 7.119, 14.511], [1.333, 2.487, 16.557], [5.78, 9.451, 15.72]]}, "run_times": ["melt and quench of 2 cells with the learned potential PET-MAD, 64 runs (168 atoms): 2,251 to 5,944 s each on 4 vCPUs (AMD EPYC, Intel Xeon).", "r²SCAN relaxation, 119 runs (168 atoms): 182 to 920 s each on 16 vCPUs (AMD EPYC, Intel Xeon).", "HSE06 single point, 4 runs (168 atoms): 528 to 928 s each on 16 vCPUs (AMD EPYC, Intel Xeon)."]}